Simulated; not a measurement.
{"material": "amorphous SiO₂/largely crystalline HfO₂ with an oxide layer of 75% Ga and 25% Eu", "family": "dipole layers between amorphous silica and largely crystalline hafnia", "design": {"dopant": "Eu", "codopant": "Ga", "share": 75}, "added_cations_1e14_per_cm2": {"Eu": 1.81, "Ga": 5.44}, "method": "Learned potentials made this structure. NEP89 quenched the two films, and PET-MAD relaxed them, and then, with every mass set to 25 u, melted the middle of the stack at 5000 K, held it at 3200 K for 4.5 ps, cooled it to 1400 K in 9 ps and then to 100 K, and relaxed it. r²SCAN in VASP at 420 eV (PAW, Γ point, dipole correction) then relaxed it for up to 12 steps, towards 0.12 eV/Å. Atoms tagged 0 stayed where the potentials put them, and those tagged 2 moved as one body. A threshold shift is the vacuum step of a blank, which is the same stack with a layer of HfO₂, less this stack's. The learned potential is poor for open 4f shells, so it melted Y in place of Eu, and only the DFT relaxation tells the two apart. There Eu is trivalent, with its 4f electrons held in the core, so their levels are left out of the gap. Our DFT code has no PAW file of Eu, Gd or Yb with 4f in the core, so VASP calculated these cells. The undoped ones are our DFT code's.", "check_against_measurements": "This method missed its check: for six elements, differences between mean shifts were 0.32 V off, where 0.25 was allowed and predicting no change gives 0.44. That supports a large change's direction, and not its size. The other quantities are unchecked. No measured shift was compared for Eu. No measured shift was compared for Ga.", "limits": "There is no silicon channel, gate metal or fixed charge, and the layer was put at the interface by hand. The potentials have no explicit long-range electrostatics. PET-MAD's energies favour large dipoles more than r²SCAN's do, so it probably exaggerates differences between layers. The slab's free faces can set its gap. The melt's height is fixed by an assumed volume for each oxide, which the added thickness mostly repeats.", "note": "This is one small glass. Its step scatters from glass to glass by 0.6 to 1.2 V, depending on the layer, so only the mean of many is a prediction. A state's shares are of its weight inside VASP's PAW spheres, and another division would give other shares.", "zero_of_the_shifts": "The blank only adds HfO₂ to HfO₂, which should shift nothing, yet its vacuum step lies 0.26 ± 0.05 V from that of the stack with no layer, for an unknown cause. So the zero of these shifts is unsure by about that much, and those from the blank were mostly more negative than the measured ones. This layer's mean shift is negative from the blank and positive from the stack with no layer, so the calculation doesn't show which way it moves a threshold.", "threshold_shift_of_all_cells_V": {"mean": -0.096, "standard_error": 0.076, "cells": 128, "mean_from_the_stack_with_no_layer": 0.169}, "r2SCAN": {"vacuum_step_hafnia_less_silica_eV": -0.979, "slab_gap_eV": 3.974, "highest_filled_state_shares": {"O": 0.94, "Si": 0.0, "Hf": 0.05, "Ga": 0.01, "Eu": 0.01}, "lowest_empty_state_shares": {"O": 0.38, "Si": 0.02, "Hf": 0.13, "Ga": 0.4, "Eu": 0.07}, "threshold_shift_V": 0.211, "largest_force_left_eV_per_angstrom": 0.296, "dopants": {"Eu": {"effective_coordination_number": 4.46, "oxygen_bond_angstrom": 2.235, "share_of_its_oxygens_on_Si": 0.67, "share_of_its_oxygens_on_Hf": 0.22}, "Ga": {"effective_coordination_number": 4.2, "oxygen_bond_angstrom": 1.895, "share_of_its_oxygens_on_Si": 0.26, "share_of_its_oxygens_on_Hf": 0.63}}, "Si_O_Si_bridges": 43, "oxygens_on_one_Si": 10, "O_O_bonds": 0}, "structure_from_the_learned_potentials": {"cell_angstrom": [10.5, 10.5, 29.0], "elements": "O Si Si O O Si Si O O Si O O O O O O Si Si O O O O O Si O O O O O Si O O Si Si Si O O O O O Si O Si O O Si O Si O O O O O O Si Si Si O Si O Si O O O O O Si Si Si O O O O O Hf O O O O O Hf O Hf O Hf O O O O Hf O O O O O Hf O Hf Hf O Hf O O Hf Hf O O O O Hf O O Hf O O Hf Hf O Hf Hf O Hf Hf O O O Hf O O O O Hf O Hf O O Hf Hf O O O O O O O Ga Ga Ga O O O O O O Eu Ga O Ga O O O O Ga Eu", "tags": "10001001011011011111001100001111101001110010110010011001110010110010011122221221212122121122222112222121121211221221121211111121211221122211111111111111111111111111", "positions_angstrom": [[0.113, 4.201, 10.007], [0.858, 0.258, 6.678], [0.683, 7.931, 6.33], [0.767, 7.976, 7.96], [6.336, 5.596, 14.925], [5.648, 7.048, 6.584], [1.409, 3.101, 6.743], [4.07, 7.814, 11.693], [6.904, 7.275, 5.532], [1.001, 2.522, 12.703], [8.855, 3.028, 18.023], [8.52, 2.298, 8.205], [2.253, 3.247, 13.411], [5.529, 0.214, 11.908], [2.857, 6.079, 8.05], [9.22, 3.152, 14.984], [2.46, 7.833, 11.375], [2.655, 3.66, 14.96], [8.947, 7.845, 11.21], [1.998, 8.93, 10.255], [10.346, 3.455, 6.485], [1.143, 9.414, 5.796], [10.408, 3.769, 12.558], [9.352, 9.399, 11.325], [4.306, 6.373, 5.928], [8.108, 4.556, 6.984], [7.948, 8.412, 7.617], [8.141, 2.042, 5.732], [8.027, 10.364, 11.439], [7.63, 2.587, 9.527], [8.698, 5.328, 11.691], [2.096, 6.45, 10.595], [5.035, 6.507, 11.518], [8.178, 8.204, 5.996], [6.552, 0.056, 10.722], [1.36, 10.481, 8.201], [1.685, 6.778, 5.802], [1.346, 2.184, 11.127], [6.353, 9.376, 9.621], [0.236, 1.475, 13.678], [8.206, 0.493, 6.286], [6.148, 6.028, 7.733], [5.433, 4.606, 14.015], [6.993, 0.261, 7.381], [1.756, 7.867, 12.831], [9.644, 1.632, 14.968], [1.627, 2.932, 8.33], [8.802, 3.104, 6.809], [10.069, 9.646, 9.877], [5.395, 8.51, 7.314], [6.852, 3.969, 9.235], [3.264, 5.97, 17.736], [4.624, 5.904, 10.065], [9.749, 0.4, 6.8], [2.838, 5.842, 6.456], [1.474, 3.287, 9.888], [8.072, 6.583, 10.854], [4.841, 5.465, 12.737], [6.639, 9.308, 8.049], [1.596, 1.596, 6.11], [9.535, 4.047, 11.207], [2.412, 4.269, 6.17], [6.589, 6.892, 11.379], [6.592, 1.44, 9.87], [9.667, 7.594, 5.806], [8.064, 9.692, 5.291], [3.101, 5.639, 9.612], [0.899, 9.18, 9.051], [7.376, 5.182, 8.301], [8.232, 6.141, 9.294], [8.575, 2.8, 10.847], [2.836, 4.111, 10.074], [4.654, 6.596, 21.898], [4.324, 8.346, 23.709], [3.175, 10.096, 23.283], [7.133, 4.846, 23.662], [1.758, 5.034, 15.332], [9.577, 8.349, 23.706], [7.176, 10.1, 21.703], [0.821, 3.152, 18.123], [0.512, 1.346, 22.176], [8.704, 7.442, 18.506], [5.768, 4.845, 22.184], [10.453, 1.116, 16.288], [3.178, 3.096, 23.28], [1.881, 4.852, 23.659], [6.055, 3.093, 18.073], [7.181, 6.59, 21.701], [2.26, 9.978, 14.91], [7.425, 10.208, 19.571], [4.652, 3.096, 21.89], [4.65, 10.099, 21.898], [9.903, 6.6, 21.893], [1.879, 1.346, 23.649], [9.576, 4.852, 23.709], [2.294, 9.913, 19.655], [0.752, 8.426, 19.973], [8.432, 6.596, 23.286], [5.766, 1.348, 22.188], [9.574, 1.342, 23.704], [8.43, 3.097, 23.291], [9.71, 7.146, 14.205], [1.926, 3.1, 21.696], [2.169, 3.058, 19.603], [4.708, 4.7, 18.463], [7.182, 3.097, 21.705], [3.359, 1.149, 19.661], [9.902, 3.1, 21.901], [0.803, 1.383, 20.056], [10.04, 1.404, 18.456], [9.896, 10.096, 21.888], [7.135, 8.346, 23.655], [10.025, 4.79, 18.294], [1.926, 10.093, 21.696], [1.93, 6.596, 21.696], [7.462, 3.145, 19.54], [7.218, 6.63, 19.482], [4.321, 1.351, 23.708], [0.611, 8.685, 14.187], [3.178, 6.595, 23.284], [3.342, 4.816, 19.96], [4.839, 1.399, 18.265], [2.202, 6.542, 19.578], [3.299, 8.255, 19.48], [0.778, 4.795, 20.06], [9.379, 9.018, 16.17], [0.517, 4.85, 22.182], [1.208, 10.237, 17.936], [1.883, 8.348, 23.653], [6.116, 3.239, 13.564], [5.664, 10.296, 15.044], [8.43, 10.096, 23.285], [7.132, 1.35, 23.664], [10.398, 8.441, 17.929], [6.418, 8.426, 20.009], [4.323, 4.842, 23.703], [0.516, 8.35, 22.178], [5.764, 8.348, 22.184], [8.51, 4.951, 19.614], [6.005, 1.258, 19.988], [6.017, 4.846, 20.05], [8.539, 1.457, 19.924], [4.166, 4.232, 15.018], [6.61, 0.079, 17.7], [10.173, 9.61, 12.676], [4.026, 9.571, 15.542], [5.719, 6.856, 16.091], [7.349, 9.932, 16.075], [0.744, 6.517, 18.186], [1.157, 7.856, 16.085], [7.066, 8.074, 15.839], [3.599, 3.038, 18.097], [6.018, 6.227, 17.825], [8.273, 0.68, 14.861], [10.106, 5.015, 14.55], [1.89, 0.681, 16.322], [3.706, 0.167, 17.057], [8.737, 7.29, 15.813], [9.196, 10.008, 18.625], [4.073, 7.675, 15.721], [2.383, 2.373, 15.824], [9.295, 5.65, 16.5], [2.476, 6.628, 16.246], [6.479, 1.174, 13.549]]}, "structure_after_r2SCAN": {"cell_angstrom": [10.5, 10.5, 29.0], "elements": "O Si Si O O Si Si O O Si O O O O O O Si Si O O O O O Si O O O O O Si O O Si Si Si O O O O O Si O Si O O Si O Si O O O O O O Si Si Si O Si O Si O O O O O Si Si Si O O O O O Hf O O O O O Hf O Hf O Hf O O O O Hf O O O O O Hf O Hf Hf O Hf O O Hf Hf O O O O Hf O O Hf O O Hf Hf O Hf Hf O Hf Hf O O O Hf O O O O Hf O Hf O O Hf Hf O O O O O O O Ga Ga Ga O O O O O O Eu Ga O Ga O O O O Ga Eu", "tags": "10001001011011011111001100001111101001110010110010011001110010110010011122221221212122121122222112222121121211221221121211111121211221122211111111111111111111111111", "positions_angstrom": [[0.154, 4.203, 9.951], [0.858, 0.258, 6.678], [0.683, 7.931, 6.33], [0.767, 7.976, 7.96], [6.588, 5.828, 14.704], [5.648, 7.048, 6.584], [1.409, 3.101, 6.743], [4.152, 7.947, 11.615], [6.904, 7.275, 5.532], [1.208, 2.608, 12.62], [9.321, 3.267, 17.826], [8.52, 2.298, 8.205], [2.402, 3.49, 13.258], [5.543, 0.263, 11.91], [2.857, 6.079, 8.05], [9.596, 3.393, 14.901], [2.527, 7.916, 11.38], [2.962, 3.872, 14.778], [9.084, 7.851, 11.198], [1.994, 8.958, 10.243], [10.346, 3.455, 6.485], [1.143, 9.414, 5.796], [10.518, 3.744, 12.44], [9.399, 9.435, 11.285], [4.306, 6.373, 5.928], [8.108, 4.556, 6.984], [7.948, 8.412, 7.617], [8.141, 2.042, 5.732], [8.023, 10.336, 11.423], [7.635, 2.59, 9.526], [8.802, 5.356, 11.668], [2.181, 6.5, 10.636], [5.122, 6.651, 11.426], [8.178, 8.204, 5.996], [6.531, 0.03, 10.713], [1.36, 10.481, 8.201], [1.685, 6.778, 5.802], [1.509, 2.2, 11.063], [6.334, 9.362, 9.614], [0.529, 1.552, 13.629], [8.206, 0.493, 6.286], [6.148, 6.028, 7.733], [5.711, 4.792, 13.828], [6.993, 0.261, 7.381], [1.85, 7.976, 12.833], [9.952, 1.862, 14.894], [1.627, 2.932, 8.33], [8.802, 3.104, 6.809], [10.045, 9.68, 9.81], [5.395, 8.51, 7.314], [6.852, 3.969, 9.235], [3.706, 6.203, 17.463], [4.681, 6.021, 9.996], [9.749, 0.4, 6.8], [2.838, 5.842, 6.456], [1.549, 3.327, 9.86], [8.172, 6.615, 10.827], [4.931, 5.606, 12.633], [6.639, 9.308, 8.049], [1.596, 1.596, 6.11], [9.586, 4.049, 11.156], [2.412, 4.269, 6.17], [6.69, 6.988, 11.306], [6.628, 1.422, 9.87], [9.667, 7.594, 5.806], [8.064, 9.692, 5.291], [3.152, 5.702, 9.608], [0.899, 9.18, 9.051], [7.376, 5.182, 8.301], [8.276, 6.124, 9.275], [8.591, 2.812, 10.844], [2.899, 4.169, 10.036], [5.179, 6.855, 21.62], [4.849, 8.605, 23.43], [3.7, 10.355, 23.004], [7.658, 5.105, 23.384], [2.157, 5.295, 15.124], [10.102, 8.608, 23.428], [7.7, 10.358, 21.425], [1.279, 3.364, 17.908], [1.036, 1.605, 21.898], [9.085, 7.674, 18.027], [6.293, 5.104, 21.906], [10.783, 1.331, 16.185], [3.703, 3.355, 23.002], [2.405, 5.11, 23.38], [6.512, 3.353, 17.816], [7.706, 6.849, 21.423], [2.573, 10.216, 14.706], [7.872, 10.481, 19.327], [5.176, 3.355, 21.611], [5.175, 10.358, 21.62], [10.427, 6.859, 21.615], [2.404, 1.605, 23.37], [10.101, 5.11, 23.431], [2.786, 10.175, 19.396], [1.238, 8.682, 19.716], [8.956, 6.856, 23.008], [6.291, 1.607, 21.909], [10.099, 1.601, 23.426], [8.954, 3.356, 23.013], [9.918, 7.397, 14.138], [2.451, 3.359, 21.418], [2.652, 3.308, 19.344], [5.163, 4.943, 18.194], [7.706, 3.356, 21.426], [3.851, 1.392, 19.408], [10.427, 3.359, 21.622], [1.316, 1.612, 19.808], [10.482, 1.636, 18.276], [10.421, 10.355, 21.61], [7.66, 8.605, 23.376], [10.508, 4.996, 18.059], [2.451, 10.352, 21.417], [2.455, 6.855, 21.418], [7.922, 3.404, 19.278], [7.682, 6.866, 19.188], [4.845, 1.61, 23.43], [0.733, 8.962, 14.151], [3.703, 6.854, 23.006], [3.83, 5.077, 19.693], [5.292, 1.66, 18.006], [2.682, 6.789, 19.315], [3.762, 8.503, 19.204], [1.29, 5.034, 19.801], [9.836, 9.284, 15.922], [1.042, 5.109, 21.903], [1.645, 10.462, 17.721], [2.408, 8.607, 23.375], [6.493, 3.515, 13.284], [6.025, 10.53, 14.846], [8.954, 10.355, 23.006], [7.657, 1.61, 23.385], [10.87, 8.7, 17.718], [6.942, 8.666, 19.744], [4.847, 5.101, 23.425], [1.04, 8.609, 21.9], [6.289, 8.606, 21.906], [8.982, 5.234, 19.338], [6.482, 1.55, 19.731], [6.501, 5.114, 19.769], [8.991, 1.709, 19.686], [4.517, 4.27, 14.833], [7.023, 0.352, 17.486], [10.282, 9.762, 12.567], [4.353, 9.837, 15.29], [6.057, 7.13, 15.855], [7.688, 10.161, 15.861], [1.172, 6.766, 17.99], [1.525, 8.094, 15.922], [7.446, 8.312, 15.694], [4.053, 3.292, 17.845], [6.446, 6.484, 17.579], [8.587, 0.935, 14.732], [10.485, 5.279, 14.257], [2.264, 0.905, 16.132], [4.118, 0.444, 16.823], [9.093, 7.484, 15.88], [9.65, 10.219, 18.447], [4.424, 7.946, 15.461], [2.64, 2.609, 15.647], [9.754, 5.78, 16.307], [2.865, 6.882, 15.999], [6.821, 1.4, 13.293]]}, "run_times": ["melt and quench of 2 cells with the learned potential PET-MAD, 64 runs (164 atoms): 3,142 to 5,667 s each on 4 vCPUs (AMD EPYC).", "r²SCAN relaxation in VASP, 128 runs (164 atoms): 1,102 to 7,473 s each on 16 vCPUs (AMD EPYC, Intel Xeon).", "HSE06 single point in VASP, 4 runs (164 atoms): 1,458 to 1,995 s each on 16 vCPUs (AMD EPYC, Intel Xeon)."]}